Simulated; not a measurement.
{"formula": "PdCuZn2", "space_group": "P4/mmm", "property": "orbital make-up of the electronic states", "method": {"name": "r²SCAN, with Löwdin's projections of the states", "program": "our DFT code", "known_error": "In our tests on 61 crystals, our DFT code and VASP agreed within 0.05 eV on a centre and 1 point on a share nine times in ten, but another choice of orbitals often changes a share by 10 to 60% of itself, and typically moves a centre by 0.1 eV, or by 0.3 for an early metal's d and 0.7 for a metal's p."}, "notes": ["Our DFT code projects the states on free atoms' orbitals, made orthogonal by Löwdin's method, and our own script averages over energy, so counts and shares are approximate.", "A shell's centre is the mean energy of the middle 80% of its filled states, over all its element's atoms, and its marks are the means around their 10% and 90% points. Its count includes its share of the bonds, so a formally empty shell has one too.", "In our tests against measurement (in arXiv:1505.05245 and arXiv:2007.11150), r²SCAN put the d states of Zn and Cd 1.6 to 3.2 eV too high.", "Energies are from the Fermi level, and states are counted down to −12 eV, or −17 for Zn 3d. A shell may have gaps between its marks, so its centre is a mean and needn't be a level. Weight in a distant band can pull a mark far out, and the centre too.", "Densities of states are of both spins, and are converged to about 5%, except beside narrow peaks and in dips. Those at the Fermi level are averaged over about 0.1 eV, so beside a steep edge they take in its tail."], "caution": "Some of these results are doubtful; see the notes after them.", "values": {"filled_shells": {"Pd 4d": {"electrons_per_atom": 9.6, "centre_eV": -3.58, "lower_mark_eV": -5.7, "upper_mark_eV": -2.1}, "Cu 3d": {"electrons_per_atom": 9.8, "centre_eV": -3.19, "lower_mark_eV": -4.5, "upper_mark_eV": -2.4}, "Zn 3d": {"electrons_per_atom": 10.0, "centre_eV": -7.72, "lower_mark_eV": -8.2, "upper_mark_eV": -7.0}}, "states_at_the_fermi_level_per_eV_per_atom": 0.34, "mean_states_per_eV_per_atom_in_ranges_from_the_fermi_level": {"−1.5 to 0 eV": 0.26, "−0.3 to 0 eV": 0.36, "0 to 0.3 eV": 0.32, "0 to 1.5 eV": 0.27}, "shares_at_the_fermi_level_percent": {"Pd 4d": 17, "Cu 3d": 8, "Zn 3d": 1, "the rest": 74}, "states_at_the_fermi_level_per_eV_per_atom_of_its_element": {"Pd 4d": 0.23, "Cu 3d": 0.12, "Zn 3d": 0.008}}, "structure": {"cell": {"a": 3.867, "c": 3.553}, "sites": [["Pd", "1a", 0, 0, 0], ["Cu", "1c", 0.5, 0.5, 0], ["Zn", "2e", 0, 0.5, 0.5]], "relaxed_in": "r²SCAN", "starting_structure": "a calculated one from the Alexandria database"}, "ground_state": {"method": "r²SCAN", "program": "our DFT code", "energy_above_hull_meV_per_atom": 15, "magnetic_order": "none"}, "notes_on_the_results": {"notes": ["Within 1.5 eV of the Fermi level the density of states, per eV and atom and averaged over about 0.1 eV, is highest (0.37) at −0.20 eV. Within 1.5 eV of the Fermi level it is lowest (0.18) at −1.05 eV.", "The rest of the states lies in shells that aren't named, such as most elements' outer s, or in no orbital, as between the atoms. At the Fermi level it is so large that the named shells are a poor description. Most metals' empty p shells aren't projected on, so their neighbours' counts and shares take in part of that weight.", "The remaining notes are on the crystal's structure and ground state.", "Learned potentials relaxed some other structures of this formula and put them higher, and DFT didn't calculate them, so one may still be lower."]}, "run_times": {"this_property": ["Our DFT code, r²SCAN single point with density of states (4 atoms, 810 k-points, 5,491-point k-mesh for the density of states): 21 s on 4 vCPUs (AMD EPYC)."]}}